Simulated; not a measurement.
{"formula": "Lu0.5In1.5Si2O7", "space_group": "C2/m", "property": "random alloy", "of": {"alloy": "(Lu1-xInx)2Si2O7", "x": 0.75}, "method": {"name": "r²SCAN on a special quasirandom cell of 110 atoms, at 0 K and without the entropy of mixing; the gap is HSE06's without spin–orbit coupling, self-consistent on one k-point, plus what a dense mesh adds in the end members, and with degenerate band edges averaged", "program": "The DFT code, and icet 4.0 for the arrangement", "known_error": "In our tests on crystals other than halides to which it gave 4 to 6 eV, HSE06 missed 14 measured band gaps by 0.4 eV on average, nearly always too narrow, and 28 edges of absorption by as much, either way; in 15 alloys, mostly of tetrahedral semiconductors, its bowing was 0.2 eV off on average."}, "notes": ["In our tests two codes' mixing energies differed by up to 1.3 meV per atom, which here would be 0.04 eV in the interaction parameter.", "The distances are means over each shared site's 6 nearest atoms.", "Our list of phases has no other structure of this formula, so none was compared."], "structure": {"cell": {"a": 6.681, "b": 8.68, "c": 4.713, "beta": 102.59}, "sites": [[{"Lu": 0.25, "In": 0.75}, "4g", 0, 0.3077, 0], ["Si", "4i", 0.22, 0, 0.4105], ["O", "2c", 0, 0, 0.5], ["O", "4i", 0.3881, 0, 0.7167], ["O", "8j", 0.2353, 0.1547, 0.2188]], "relaxed_in": "r²SCAN", "starting_structure": "one between the relaxed Lu2Si2O7 and In2Si2O7, both begun in the structure of Lu2Si2O7, which is a measured one from the Crystallography Open Database"}, "values": {"band_gap_eV": 5.01, "band_gap_with_spin_orbit_eV": 4.95, "gap_type": "direct", "valence_top_at": "Γ", "conduction_bottom_at": "Γ", "bowing_at_this_x_eV": 1.15, "bowing_with_spin_orbit_eV": 1.39, "end_members_gaps_in_this_structure_eV": {"Lu2Si2O7": 6.54, "In2Si2O7": 4.72}, "mixing_energy_meV_per_atom": 2.7, "interaction_parameter_eV_per_shared_site": 0.08, "formation_energy_eV_per_atom": -2.752, "density_g_per_cm3": 5.33, "volume_Å3_per_atom": 12.13, "volume_above_vegards_law_percent": 0.0, "mean_nearest_neighbour_distances_Å": {"Lu–O": 2.22, "In–O": 2.18}}, "ground_state": {"method": "r²SCAN", "program": "dft", "energy_above_hull_meV_per_atom": 3}, "notes_on_the_results": {"notes": ["The gap with spin–orbit coupling is HSE06's, less the 0.06 eV that the coupling takes from r²SCAN's gap in this cell.", "The bowing is of the gap at Γ, which is 6.54 eV in Lu2Si2O7 and 4.79 in In2Si2O7.", "The structure is the supercell's average, in Lu2Si2O7's symmetry, and the atoms lie up to 0.11 Å from its sites. A learned potential took the relaxation's first steps, and DFT finished it.", "The formation energy is relative to tetragonal In, hcp Lu (ferromagnetic in r²SCAN, unlike the real metal; the moments lower it by about 25 meV per atom), diamond Si and O₂ molecules."]}, "run_times": {"this_property": ["r²SCAN single point, 7 runs (11 atoms): from 6 s (75 k-points, spin-polarised) to 16 s (288 k-points) on 4 vCPUs, summing to 71 s.", "r²SCAN relaxation, 4 runs (11 atoms): from 5 s (48 k-points, 2 steps) to 12 s (60 k-points, 7 steps) on 4 vCPUs, summing to 37 s.", "r²SCAN relaxation (110 atoms, 2×2×2 k-mesh, 4 steps): 48 s on 16 vCPUs (AMD EPYC).", "r²SCAN single point with band energies, 5 runs (11 atoms): from 3 s (10 k-points, bands at 6 k-points) to 14 s (75 k-points, bands at 114 k-points) on 4 vCPUs, summing to 35 s.", "r²SCAN single point with band energies, 2 runs: 8 s (11 atoms, 80 k-points, bands at 148 k-points) and 33 s (110 atoms, 1 k-point, bands at 8 k-points) on 16 vCPUs (AMD EPYC).", "The learned potential PET-MAD, first guess at the structure, which DFT may not use (11 atoms): 18 s on 4 vCPUs (AMD EPYC).", "The learned potential PET-MAD, relaxations of the shaken end members, with the choice of their supercell (110 atoms): 67 s on 4 vCPUs (AMD EPYC).", "HSE06 single point with band energies, 4 runs (11 atoms, bands at 6 k-points): from 9 s (36 k-points) to 21 s (10 k-points) on 16 vCPUs, summing to 63 s.", "icet and the learned potential PET-MAD, search for a special quasirandom structure, and its relaxation to start DFT from (110 atoms): 69 s on 4 vCPUs (AMD EPYC).", "r²SCAN+SOC single point with band energies, 2 runs (11 atoms, 10 k-points, bands at 6 k-points): 5 to 10 s each on 4 vCPUs (AMD EPYC).", "r²SCAN+SOC single point with band energies (110 atoms, 1 k-point, bands at 1 k-point): 56 s on 16 vCPUs (AMD EPYC).", "HSE06 single point with unfolded bands (110 atoms, 1 k-point, bands at 6 k-points): 30 min on 16 vCPUs (AMD EPYC).", "Together these used 9.3 vCPU-hours.", "Its runs, timed or not, include those on its pure end members."]}}